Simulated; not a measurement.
{"step": "Ru(cymene)(chd)* + O* → Ru(cyclo[CH2CHCHCHCHCH])(cymene)* + OH*", "covered_by": "O*, 8 in the cell, or 5.0 a nm²", "abbreviations": {"cymene": "p-cymene, C10H14", "chd": "1,3-cyclohexadiene, C6H8"}, "face": "Ru(0001)", "about": "Part of a network of reactions for the thermal atomic layer deposition of Ru on itself. The slab was cut from the crystal at rev-vdW-DF2's lattice (a = 2.711, c = 4.276 Å), and is 6.4 Å thick, with its lowest 50% of atoms held. In rev-vdW-DF2's tests of this slab with Cl, CO and an adatom, a finer k-mesh than the energies' moved an energy of adsorption by up to 0.01 eV (0.5%), a wider cell (where the site was the same) by 0.01 eV (0.6%), and more held layers by 0.07 eV (3.3%), where the percentages are of those energies' mean size.", "method": "Plane-wave PAW DFT in our DFT code. rev-vdW-DF2 made the structures and vibrations, from starts that learned potentials proposed, and r²SCAN+rVV10, optB88-vdW and RPBE are single points on those structures. optB88-vdW is close kin to rev-vdW-DF2, so their agreement shows little. RPBE has no dispersion, so it binds large fragments too weakly, to the slab and to each other. A star marks what is adsorbed. Energies are electronic, with no zero-point energy unless they say so. PET-MAD ran with D3 dispersion. The slab is Ru100, with its lowest 50 atoms held, in a cell of 1.59 nm² by 27.5 Å, with a dipole correction. Its k-mesh is 2×2 shifted for structures and 3×3 shifted for energies, which are extrapolated from a Gaussian smearing of 0.2 eV. Each energy had a search for lower electronic states. rev-vdW-DF2's also tested for a magnet, and the other methods have spin only where it found one. In a bond or a structure the slab's atoms are marked (s) and the layer's (l), and z is from the slab's highest atom under the layer alone. Atoms count as bonded within 1.22 times the sum of their covalent radii plus 0.1 Å, and hollows of different stacking aren't told apart. Wavenumbers are with the slab held still, so by the reduced mass the stretch of a bond to one of its atoms is too low, by up to about half where that atom is much the lighter. The layer is held still too, so the stretch of a heavy atom's bond to one of its light atoms can be several times too low. The layer's copies are spectators, and whatever the equation names is added to them. Every structure has that same count, which stay whole on the slab but are arranged anew, and its energy is taken against the layer alone, as its own search arranged it, which needn't be the lowest way. What is added can squeeze the spectators into the rest of a small cell, which can cost more than on a wide face at this coverage. Only a metal atom that is added, bare or in a complex, may bond to spectators, and not if one of its ligands is their like. Any other bond to one counts as another species, and so as another step. Whether such a layer would form, or last at a process's temperature, isn't tested here. Each reactant and product is at its lowest found, in a cell of its own with the whole layer. But Ru(cymene)(chd)* was sought by landing the free molecule, so a lower form may lie behind a barrier. A path may pass through such a form, and the values still count from the given one.", "the_layer_alone_in_rev-vdW-DF2": {"copies_by_their_bonds": {"O to 3 Ru": 8}}, "search": "The learned potential PET-MAD began 18 scans and 40 guesses with the bonds half made, tried tops in 112 further arrangements of the spectators, and refined the lowest. DFT tried 3 of its lowest paths, and a lower one may exist. Moves between sites, of the spectators too, are taken to be faster than the step.", "known_errors": ["Against 15 barriers of small molecules on Ru, Rh, Ir and NiAl, derived from measurements (three are those of functionals that match molecular beams, one of them RPBE), the mean absolute error was 0.41 eV (46% of the mean size) in rev-vdW-DF2, 0.50 (55%) in r²SCAN+rVV10, 0.35 (39%) in optB88-vdW and 0.16 (18%) in RPBE. On average rev-vdW-DF2 put the 7 from the gas 0.56 eV (77%) too low, the 5 splittings on the surface 0.29 eV (31%) too low and the 3 recombinations 0.28 eV (22%) too high. In rev-vdW-DF2, 29 differences between them of over 0.2 eV (0.87 on average) were 58% off, and 86% had the right sign. So rev-vdW-DF2 missed our pass mark (0.2 eV and 25%, with differences under 50% off and 85% right in sign). RPBE met it. Trends between faces are barely tested. No measured case had a halogen, a precursor or a large ligand, or was on Mo or a silicide.", "In all 26 whole reactions that were checked against tabulated enthalpies (of metal halides, carbonyls and RuO₄), all four methods put the way from the gaseous precursor to the film too far uphill, by a mean 1.6 to 1.9 eV a molecule (47% to 57% of the mean size). Their spread doesn't show this error, and how it's shared among the steps is unknown.", "That check is of clean faces. Among spectators only two values were checked, water's binding among O on Ru and CO's barrier to burning among O on Rh (with 0.44 of a layer, against the measured 0.5), and the mean absolute error was 0.18 eV (20% of the mean size) in rev-vdW-DF2, 0.33 (37%) in r²SCAN+rVV10, 0.18 (21%) in optB88-vdW and 0.27 (30%) in RPBE. These are too few for a pass.", "A lower arrangement may exist. A fragment that is no step's reactant has seldom had such a start.", "Of 161 random states and tops on covered faces, a search twice as long from another seed found one lower by over 0.1 eV for 29 (18%), by 1.12 eV at most, and only a higher one for 25. It found one for 1 of the 2 that had none.", "In 14 random cases with no spin in the narrower cells, VASP's r²SCAN+rVV10 gave the saddles' heights over their two ends within 0.008 eV of this program's on average (1.0% of their mean size), and 0.04 eV at worst."], "outcome": "The top is a saddle that was converged on DFT's forces, with a negative curvature along its mode. DFT relaxations from its two sides gave the structures before and after it. Those could stop at 0.05 eV/Å, so either may be a shelf and no true minimum.", "top_above_the_reactants_eV": {"covered": {"rev-vdW-DF2": 1.23, "r²SCAN+rVV10": 1.35, "optB88-vdW": 1.19, "RPBE": 1.07, "range": "0.28 eV, 23% of their mean size (0.16 eV without RPBE)"}, "clean": {"rev-vdW-DF2": 1.85, "r²SCAN+rVV10": 2.07, "optB88-vdW": 1.7, "RPBE": 1.14}}, "rise_of_the_top_from_the_clean_face_eV": {"rev-vdW-DF2": 0.29, "r²SCAN+rVV10": 0.39, "optB88-vdW": 0.14, "RPBE": 0.02, "range": "0.37 eV, 176% of their mean size (0.25 eV without RPBE)", "signs": "too near zero to tell"}, "rates": {"about": "By transition-state theory, at kT/h over the highest in free energy of the top and the two sides, with no tunnelling, diffusion or count of equivalent paths. Where two fragments meet, a constant is per site, and is to be multiplied by both coverages. The adsorbate's atoms vibrate harmonically on a rigid slab, with imaginary modes and those under 50 cm⁻¹ raised to that, which understates the entropy of what is loosely bound. They leave out the layer's own vibrations and the entropy of its arrangements. The products apart have no energy here, so no rise to them is counted.", "°C": [200, 300, 400], "forward": {"rev-vdW-DF2_zero_point_change_to_the_top_eV": -0.13, "rev-vdW-DF2_prefactor_over_the_top_at_300_°C_per_s": "1.2e+13", "log10_rate_constant_per_s": {"rev-vdW-DF2": [1.3, 3.4, 4.9], "r²SCAN+rVV10": [0.1, 2.4, 4.1], "optB88-vdW": [1.7, 3.8, 5.2], "RPBE": [3.0, 4.8, 6.1], "range": [2.9, 2.4, 2.0], "range_without_RPBE": [1.6, 1.4, 1.1]}}}, "in_rev-vdW-DF2": {"apart": {"Ru(cymene)(chd)*": "C to 1 Ru; H to 1 Ru", "O*": "O to 3 Ru"}, "along_the_path": {"before": {"eV_against_the_top_on_the_structures_mesh": -0.91, "parting_C32–H34_Å": 1.1, "forming_H34–O40_Å": 2.62, "bonded": "O to 3 Ru"}, "top": {"eV_against_the_top_on_the_structures_mesh": 0.0, "parting_C32–H34_Å": 1.39, "forming_H34–O40_Å": 1.24, "bonded": "O to 3 Ru"}, "after": {"eV_against_the_top_on_the_structures_mesh": -0.89, "parting_C32–H34_Å": 3.49, "forming_H34–O40_Å": 0.98, "bonded": "O to 2 Ru"}}, "at_the_top": {"bonds_to_the_slab_Å": {"O40–Ru(s)": [2.07, 2.08, 2.12]}, "own_bonds_Å": {"Ru1–C6": 2.29, "C2–C6": 1.5, "Ru1–C7": 2.25, "C6–C7": 1.42, "Ru1–C9": 2.25, "C7–C9": 1.42, "Ru1–C11": 2.26, "C9–C11": 1.42, "C11–C12": 1.51, "C12–C14": 1.53, "C12–C18": 1.54, "Ru1–C22": 2.19, "C11–C22": 1.43, "Ru1–C24": 2.21, "C6–C24": 1.42, "C22–C24": 1.43, "Ru1–C26": 2.15, "Ru1–C28": 2.17, "C26–C28": 1.43, "Ru1–C30": 2.24, "C28–C30": 1.42, "C30–C32": 1.44, "C32–H34": 1.39, "C32–C35": 1.52, "Ru1–C38": 2.21, "C26–C38": 1.43, "C35–C38": 1.52, "H34–O40": 1.24}, "bader_charge_e": 0.02, "bader_charges_e": {"Ru1": 0.69, "C2": 0.03, "C6": -0.04, "C7": -0.09, "C9": -0.08, "C11": -0.05, "C12": 0.09, "C14": 0.02, "C18": 0.02, "C22": -0.09, "C24": -0.07, "C26": -0.1, "C28": -0.09, "C30": -0.09, "C32": -0.17, "C35": 0.07, "C38": -0.1, "O40": -0.93}, "work_function_eV": {"the_layer_alone": 5.69, "with_it": 3.52}, "wavenumbers_cm-1": "1469i 25 32 34 51 61 66 78 83 101 106 149 161 178 190 206 225 239 261 265 302 314 335 342 346 374 383 402 411 421 435 454 517 538 549 558 569 611 617 667 678 793 799 833 840 859 869 870 872 904 908 913 919 923 938 942 971 981 986 993 1012 1025 1036 1047 1067 1088 1107 1111 1129 1134 1140 1164 1186 1194 1255 1257 1273 1281 1302 1304 1346 1357 1359 1368 1371 1376 1406 1423 1425 1426 1430 1431 1437 1445 1449 1461 1465 1477 1515 2717 2880 2897 2909 2935 2937 2968 2983 2992 3004 3005 3013 3022 3024 3030 3053 3067 3068 3072 3079 3091", "to_the_nearest_spectators_Å": ["O40–O(l) 2.75", "O40–O(l) 2.76", "H31–O(l) 3.02"], "structure_Å": "Ru1 0.00 0.00 4.72; C2 3.10 -1.48 4.26; H3 3.53 -2.45 3.96; H4 3.58 -1.17 5.20; H5 3.36 -0.77 3.47; C6 1.62 -1.60 4.41; C7 0.78 -1.53 3.27; H8 1.23 -1.32 2.29; C9 -0.63 -1.68 3.35; H10 -1.22 -1.58 2.43; C11 -1.27 -1.86 4.60; C12 -2.76 -2.11 4.70; H13 -3.07 -1.81 5.72; C14 -3.59 -1.32 3.68; H15 -3.40 -1.68 2.65; H16 -3.36 -0.25 3.69; H17 -4.66 -1.46 3.87; C18 -3.01 -3.62 4.54; H19 -2.67 -3.96 3.55; H20 -2.46 -4.20 5.30; H21 -4.08 -3.84 4.63; C22 -0.45 -1.87 5.76; H23 -0.91 -1.96 6.75; C24 0.97 -1.74 5.67; H25 1.57 -1.72 6.59; C26 -0.35 1.51 6.20; H27 -0.40 1.23 7.26; C28 0.91 1.77 5.59; H29 1.84 1.72 6.16; C30 0.95 1.96 4.18; H31 1.91 1.99 3.66; C32 -0.24 2.20 3.40; H33 -0.06 2.84 2.50; H34 -0.60 1.27 2.44; C35 -1.53 2.46 4.17; H36 -2.39 2.25 3.53; H37 -1.62 3.52 4.49; C38 -1.49 1.50 5.34; H39 -2.44 1.16 5.76; O40 -1.05 0.96 1.32; Ru(s) -1.08 2.48 -0.07; Ru(s) 0.23 0.02 -0.03; Ru(s) -2.42 0.01 0.01; O(l) 1.70 0.77 1.15; O(l) -3.81 0.89 1.17; O(l) 3.04 3.27 1.18"}}, "notes": ["Some of the clean face's values are from a cell of another width."], "run_times": ["a search for a fragment's layers with the learned potential PET-MAD (137 atoms): 3,325 s on 16 vCPUs (AMD EPYC).", "anneals by molecular dynamics, and relaxations with a learned potential, and not DFT (108 atoms): 91 s on one shared H100.", "relaxations with a learned potential, and not DFT (108 atoms): 1 s on one shared H100.", "rev-vdW-DF2 relaxation of a slab in our DFT code, 4 runs (108 atoms): 76 to 169 s each on 16 vCPUs (AMD EPYC).", "rev-vdW-DF2 single point on a slab in our DFT code, with a search for lower electronic states, 3 runs (108 atoms): 48 to 780 s each on 16 vCPUs (AMD EPYC).", "a search for a fragment's poses with the learned potential PET-MAD (139 atoms): 688 s on 16 vCPUs (AMD EPYC).", "a search for a step's saddles with the learned potential PET-MAD, 2 runs (140 to 148 atoms): 3,463 to 5,016 s each on 16 vCPUs (AMD EPYC, Intel Xeon).", "a search for a fragment's poses among spectators with the learned potential PET-MAD (147 atoms): 598 s on 16 vCPUs (Intel Xeon).", "rev-vdW-DF2 search for a saddle and its ends in our DFT code, with the learned potential PET-MAD choosing the steps (148 atoms): 4,772 s on 16 vCPUs (AMD EPYC).", "r²SCAN+rVV10 single point on a slab in our DFT code, with a search for lower electronic states, 2 runs (108 to 148 atoms): 284 to 443 s each on 16 vCPUs (AMD EPYC).", "optB88-vdW single point on a slab in our DFT code, with a search for lower electronic states, 2 runs (108 to 148 atoms): 93 to 342 s each on 16 vCPUs (AMD EPYC, Intel Xeon).", "RPBE single point on a slab in our DFT code, with a search for lower electronic states, 2 runs (108 to 148 atoms): 75 to 228 s each on 16 vCPUs (AMD EPYC, Intel Xeon).", "a run of our DFT code that needed more memory (148 atoms): 2,071 s on 16 vCPUs (Intel Xeon).", "rev-vdW-DF2 single point on a slab in our DFT code, with a search for lower electronic states (148 atoms): 493 s on 32 vCPUs (AMD EPYC).", "rev-vdW-DF2 force constants of an adsorbate by finite differences in our DFT code, 7 runs (148 atoms): 1,701 to 5,227 s each on 16 vCPUs (AMD EPYC, Intel Xeon)."]}